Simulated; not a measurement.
{"film": "amorphous In–Ga–Zn oxide (In:Ga:Zn = 3:1:2)", "defect": "one added H", "series": "Added H atoms in amorphous In–Ga–Zn oxide (In:Ga:Zn = 3:1:2), from site to site", "method": "Plane-wave PAW DFT in our DFT code, at the one k-point (¼, ¼, ¼) and at the film's own fixed lattice. r²SCAN found the structures, with the middle of a smooth cutoff at 330 eV in the searches and then at 540 eV. HSE06, DD-PBE0 and HISS are single points at those structures, at 510 eV. DD-PBE0 has 1/ε∞ = 0.26 of exact exchange, by the film's calculated ε∞, and HISS is a double range-separated hybrid. An even number of electrons was relaxed without spin, and then tested for a lower magnetic state in r²SCAN, but in the hybrids only at saddles with a narrow gap. \"HSE06, relaxed\" is no single point, but has each structure converged again in HSE06. At each charge DFT relaxed starting structures about the site, and for a full shell that stayed there a learned potential proposed more. The lowest form at the site was taken, which needn't be the lowest in the cell. Where hops were searched, it then settled, step by step, into any lower minimum that it reaches with its electrons kept, either over less than 0.2 eV or, if that minimum is no hop away, by a way no higher than its lowest hop. Values are for the settled form unless they say otherwise. H was searched throughout one sphere, of radius 3.5 Å about an O, so its forms lie at different places. At +1 it's a hydroxyl. At −1 it was searched as H⁻ on metal, and separately as a hydroxyl beside two electrons that metals trap within 4.2 Å of the H, and a level takes the lower of those in each method unless it says otherwise. That second search mostly began by drawing two metals together as the O between them made way. It had no learned potential, hops or settling, so how fast its form arises is unknown, and charge 0 wasn't started from it. A hop moves an O or H by over 1.5 Å to another site, or changes what an H is bonded to. It keeps any trapped electrons at every minimum and saddle on its way, and in r²SCAN has a barrier back of at least 0.15 eV. Its barrier is r²SCAN's highest saddle over the start, with no zero-point energy or correction for images. Where it has several, those within 0.1 eV of that one were tested too, and some lower ones, as where its prefactor is large. Its rate adds the waiting time over any of them that lengthens the wait by a quarter or more in some method. An untested one may still be the slowest. A rate is along that one way, and counts no time in any minimum but the start. A hop's end may fall further. A single hop may be undone, so these aren't the activation energies of diffusion. Climbing-image nudged elastic bands (NEBs) ran towards the likeliest neighbouring minima. A saddle was sought at each hump, and any that converged was relaxed down both sides, until saddles, or NEBs with no hump, joined the two ends, or a few rounds had run. The lowest hops found are given, with each sort of end in turn. Rates are from harmonic transition-state theory with quantum modes and no thermal expansion, times Skodje and Truhlar's tunnelling factor for a parabolic barrier. A prefactor is one saddle's rate divided by exp(−barrier/kT), so it includes the zero-point energy, which the barrier leaves out. Every method's rate has r²SCAN's prefactor, in which any other mode within 15 cm⁻¹ of zero counts as 15. The modes are the whole cell's, at the lower cutoff. Structures and charges are r²SCAN's. In, Ga and Zn count as bonded to O within 2.65, 2.35 and 2.5 Å, and to H within 2.45, 2.2 and 2.25. A bond to O is broken or made if it passes that by 0.15 Å on both sides. Coordinates are in Å from the O, the vacant site, the H or the middle of two H.", "film's_making": "The film is modelled by 7 cubic, periodic and stoichiometric cells of 168 atoms, with no surface and no hydrogen of their own. A learned potential cooled each from a melt, at 10 K/ps from 1,900 to 700 K, at no pressure. 1 more of this film's cells was dropped for beginning to crystallise. r²SCAN relaxed the cells to zero pressure, though a cube keeps a shear stress of about 1 GPa, and aged them: it put a vacancy (neutral, and +2) or a proton at each O, or a hydride beside each metal atom, relaxed, undid that and relaxed again, and kept any form that was over 0.04 eV lower with no O–O or metal–metal bond. A wider search can still find lower ones. A sputtered or ALD film isn't made so, and its structure may differ.", "known_errors": "At 34 sites r²SCAN's search was repeated with twice the effort and another seed. Of their 50 lowest barriers, 37 stayed within 0.05 eV. The rest moved by a median of 24%, and three several-fold, mostly as the defect began in another form. At the full cutoff and with opposite finite differences, 12 hops' r²SCAN prefactors moved by 0.08 of a decade (root mean square; 20%), but the harmonic approximation itself wasn't tested. Converged again in cells eight times as large, in r²SCAN at the lower cutoff, 61 barriers moved by 0.10 eV (root mean square; 12% of their mean), and most where the defect rearranges the film widely. Nine more had saddles whose filled level lay over r²SCAN's conduction edge or within 0.3 eV of it, and at least four of those ionised. Even with their electrons kept at the defect, the nine fell by 25% on average (17% in HSE06 at those structures), and two by over 75%. At the same structures, 31 r²SCAN barriers differed in VASP by 0.05 eV (root mean square; 6%). Against the RPA at the same structures, 36 barriers of defects with H were on average 12% lower in r²SCAN, and 7 to 8% in HSE06 and DD-PBE0, while HISS's scattered by 12%. For 24 of bare vacancies, the root mean square difference was 5% in HSE06 and DD-PBE0, 10% in r²SCAN and 14% in HISS. ", "lab_check": "We found no measurement of single hops in a film, or of H⁻'s, so only H⁺'s long-range diffusion was tested. For H⁺ in crystalline In₂O₃, HSE06's diffusivity at 450 °C was 6 times the measured one, within our bar of 30 times, but its activation energy was 44% (0.21 eV) too high, which misses our bar of 25%. In amorphous InGaZnO₄, HSE06's diffusivity (a geometric mean of eight cells) was off from four measured ones by a factor of 12 (from the logarithms' root mean square), within the bar of 30, being about 12 times too low at 100 °C and 19 times too high at 400. Its activation energy was 54% (0.44 eV) over the slope through those four, which misses the bar of 25%, and the other methods' were 46 to 68% over. The search was widened after the first comparison, in which HSE06 had a factor of 14 and 61%. The four are from one study, by way of a later paper's figure, of films rich in H whose ratio we took to be 1:1:1, and don't lie on one line: deuterium's slope up to 200 °C is 0.89 eV, and H's from 300 °C is 1.29. In crystalline ZnO, where we set no bar as measured slopes disagree, HSE06's diffusivity at 300 °C was about 85 times two measured ones, which traps may lower. Models of films' anneals and transistors' drift that were built on like calculations have missed their tests against measurements.", "cell": {"atoms": "In36 Ga12 Zn24 O96", "side_Å": 13.01, "film's_density_g/cm³": 6.19}, "site": "cell 5, site 86, an O that was chosen at random, apart from its cell's others", "charges": [{"charge": "+1", "start": {"hydrogen_is": "a hydroxyl", "hydrogen": [{"nearest_O_Å": 0.966, "next_O_Å": 2.52, "between_those_O_Å": 3.25, "nearest_O's_metals": "In at 2.21 Å (5 O), In at 2.26 Å (6 O), In at 2.37 Å (6 O)", "Bader_charge_e": 0.57}]}, "search": "33 relaxations at neighbouring places, 54 NEBs and 70 saddles, after pooling with another search in this cell", "hops": [{"hop": "the proton moves to another O", "saddles_on_the_way": 2, "H_moves_Å": [2.3], "film's_change": {"furthest_move": "O by 1.26 Å", "move_over_0.5_Å": "2 O, 1 Ga and 1 Zn", "bonds_broken": "2 In–O, 1 Ga–O and 3 Zn–O", "bonds_made": "4 In–O, 2 Ga–O and 1 Zn–O"}, "saddle": {"its_unstable_mode_moves_most": "Ga", "hydrogen": [{"nearest_O_Å": 1.023, "next_O_Å": 1.5, "between_those_O_Å": 2.5, "nearest_O's_metals": "Ga at 2.10 Å (4 O), In at 2.25 Å (5 O), In at 2.30 Å (6 O)", "Bader_charge_e": 0.62}], "moving_O's_metals": "In at 2.13 Å (5 O), In at 2.27 Å (5 O), In at 2.30 Å (5 O)", "atoms_within_3.5_Å_of_the_moving_O_xyz": "O 0.00 0.00 0.00; In 0.85 0.14 -1.94; In -0.56 -2.05 0.80; In -1.46 1.76 0.22; Ga 2.34 0.42 0.72; O 2.49 1.31 -0.84; Zn -0.19 0.45 2.91; O 1.63 1.02 2.28; O 0.32 -1.50 2.62; O -1.97 0.98 2.09; O 2.60 -1.39 0.84; O -0.90 -0.58 -2.95; O -2.95 0.81 -0.99; O -0.05 3.27 -0.10; O -2.23 -2.42 -0.38; O 2.26 -1.32 -2.08", "imaginary_wavenumber_cm⁻¹": 65}, "end": {"hydrogen_is": "a hydroxyl", "hydrogen": [{"nearest_O_Å": 0.967, "next_O_Å": 2.0, "between_those_O_Å": 2.7, "nearest_O's_metals": "Ga at 2.16 Å (5 O), In at 2.17 Å (6 O), In at 2.31 Å (5 O)", "Bader_charge_e": 0.54}]}, "end_over_the_start_eV": {"r²SCAN": 0.27, "HSE06": 0.3, "DD-PBE0": 0.31, "HISS": 0.4, "HSE06, relaxed": 0.32}, "barrier_eV": {"r²SCAN": 0.58, "HSE06": 0.6, "DD-PBE0": 0.62, "HISS": 0.71, "HSE06, relaxed": 0.63}, "barrier's_range_across_methods": {"eV": 0.13, "percent_of_their_mean": 20}, "zero-point_change_eV": -0.03, "rates": {"100 °C": {"prefactor_THz": 1.9, "log10_of_the_rate_per_second": {"r²SCAN": 4.4, "HSE06": 4.1, "DD-PBE0": 4.0, "HISS": 2.7, "HSE06, relaxed": 3.8}, "range_in_decades": 1.7, "H's_rate_over_D's": 1.3}, "250 °C": {"prefactor_THz": 1.4, "log10_of_the_rate_per_second": {"r²SCAN": 6.5, "HSE06": 6.3, "DD-PBE0": 6.2, "HISS": 5.3, "HSE06, relaxed": 6.1}, "range_in_decades": 1.2, "H's_rate_over_D's": 1.2}, "400 °C": {"prefactor_THz": 1.1, "log10_of_the_rate_per_second": {"r²SCAN": 7.7, "HSE06": 7.5, "DD-PBE0": 7.4, "HISS": 6.7, "HSE06, relaxed": 7.4}, "range_in_decades": 0.9, "H's_rate_over_D's": 1.2}}}, {"hop": "the proton moves to another O", "saddles_on_the_way": 2, "at_the_highest": "H turns on its O", "H_moves_Å": [3.29], "film's_change": {"furthest_move": "In by 0.41 Å", "bonds_broken": "1 In–O"}, "saddle": {"its_unstable_mode_moves_most": "H", "hydrogen": [{"nearest_O_Å": 0.976, "next_O_Å": 1.97, "between_those_O_Å": 2.64, "nearest_O's_metals": "Ga at 1.88 Å (4 O), In at 2.26 Å (6 O)", "Bader_charge_e": 0.58}], "atoms_within_3.5_Å_of_the_moving_H_xyz": "H 0.00 0.00 0.00; O -0.65 0.50 -0.53; O 1.32 0.83 1.20; Ga -2.01 -0.02 0.67; O -1.16 -1.64 0.93; In 1.13 1.89 -0.72; O 1.67 -2.25 -0.41; In 2.64 -0.76 0.74; In -0.39 -2.78 -0.71; O 2.80 0.49 -1.04; O -1.61 -1.72 -2.07; O -0.37 3.32 -0.25; O -2.38 0.75 2.25", "imaginary_wavenumber_cm⁻¹": 255}, "end": {"hydrogen_is": "a hydroxyl", "hydrogen": [{"nearest_O_Å": 1.001, "next_O_Å": 1.66, "between_those_O_Å": 2.59, "nearest_O's_metals": "Ga at 1.88 Å (4 O), In at 2.23 Å (6 O), Zn at 2.29 Å (5 O)", "Bader_charge_e": 0.61}]}, "end_over_the_start_eV": {"r²SCAN": 0.1, "HSE06": 0.03, "DD-PBE0": 0.03, "HISS": 0.03, "HSE06, relaxed": 0.05}, "barrier_eV": {"r²SCAN": 0.69, "HSE06": 0.61, "DD-PBE0": 0.61, "HISS": 0.59, "HSE06, relaxed": 0.64}, "barrier's_range_across_methods": {"eV": 0.1, "percent_of_their_mean": 16}, "zero-point_change_eV": 0.02, "rates": {"100 °C": {"prefactor_THz": 0.66, "log10_of_the_rate_per_second": {"r²SCAN": 2.5, "HSE06": 3.5, "DD-PBE0": 3.5, "HISS": 3.8, "HSE06, relaxed": 3.2}, "range_in_decades": 1.4, "H's_rate_over_D's": 1.2}, "250 °C": {"prefactor_THz": 0.73, "log10_of_the_rate_per_second": {"r²SCAN": 5.2, "HSE06": 6.0, "DD-PBE0": 6.0, "HISS": 6.2, "HSE06, relaxed": 5.7}, "range_in_decades": 1.0, "H's_rate_over_D's": 1.2}, "400 °C": {"prefactor_THz": 0.76, "log10_of_the_rate_per_second": {"r²SCAN": 6.7, "HSE06": 7.3, "DD-PBE0": 7.3, "HISS": 7.5, "HSE06, relaxed": 7.1}, "range_in_decades": 0.8, "H's_rate_over_D's": 1.3}}}, {"hop": "the proton moves to another O", "saddles_on_the_way": 2, "H_moves_Å": [2.87], "film's_change": {"furthest_move": "O by 0.74 Å", "move_over_0.5_Å": "2 O", "bonds_broken": "1 In–O, 1 Ga–O and 1 Zn–O", "bonds_made": "1 In–O"}, "saddle": {"its_unstable_mode_moves_most": "H", "hydrogen": [{"nearest_O_Å": 1.163, "next_O_Å": 1.29, "between_those_O_Å": 2.4, "nearest_O's_metals": "Ga at 2.14 Å (5 O), In at 2.17 Å (5 O), In at 2.27 Å (5 O), Zn at 2.46 Å (4 O)", "Bader_charge_e": 0.6}], "atoms_within_3.5_Å_of_the_moving_H_xyz": "H 0.00 0.00 0.00; O 0.39 0.27 1.06; O -0.11 0.11 -1.28; In 1.05 1.81 -0.47; Zn -0.09 -2.14 1.24; In 1.17 -1.52 -1.89; O 1.32 -2.36 0.04; Ga -0.94 0.26 2.74; In 2.08 -0.26 2.33; O -1.58 1.84 2.03; O 0.16 -1.29 2.98; O 2.94 -0.36 -1.37; O -0.33 3.26 -0.13", "imaginary_wavenumber_cm⁻¹": 854}, "end": {"hydrogen_is": "a hydroxyl", "hydrogen": [{"nearest_O_Å": 0.979, "next_O_Å": 1.99, "between_those_O_Å": 2.88, "nearest_O's_metals": "In at 2.10 Å (5 O), In at 2.16 Å (5 O), Zn at 2.23 Å (4 O)", "Bader_charge_e": 0.6}]}, "end_over_the_start_eV": {"r²SCAN": 0.52, "HSE06": 0.44, "DD-PBE0": 0.43, "HISS": 0.36, "HSE06, relaxed": 0.46}, "barrier_eV": {"r²SCAN": 0.74, "HSE06": 0.7, "DD-PBE0": 0.71, "HISS": 0.74, "HSE06, relaxed": 0.72}, "barrier's_range_across_methods": {"eV": 0.03, "percent_of_their_mean": 5}, "zero-point_change_eV": -0.11, "other_saddles_that_slow_it": [{"over_r²SCAN's_highest_eV": {"r²SCAN": -0.12, "HSE06": -0.19, "DD-PBE0": -0.2, "HISS": -0.31}, "imaginary_wavenumber_cm⁻¹": 58, "zero-point_change_eV": 0.05, "prefactor_THz": {"100 °C": 0.97, "250 °C": 1.2, "400 °C": 1.4}}], "rates": {"100 °C": {"prefactor_THz": 270.0, "log10_of_the_rate_per_second": {"r²SCAN": 3.6, "HSE06": 4.7, "DD-PBE0": 4.6, "HISS": 4.4, "HSE06, relaxed": 4.5}, "range_in_decades": 1.0, "H's_rate_over_D's": 1.3}, "250 °C": {"prefactor_THz": 96.0, "log10_of_the_rate_per_second": {"r²SCAN": 6.1, "HSE06": 6.8, "DD-PBE0": 6.8, "HISS": 6.8, "HSE06, relaxed": 6.7}, "range_in_decades": 0.7, "H's_rate_over_D's": 1.3}, "400 °C": {"prefactor_THz": 54.0, "log10_of_the_rate_per_second": {"r²SCAN": 7.5, "HSE06": 8.0, "DD-PBE0": 8.0, "HISS": 8.1, "HSE06, relaxed": 7.9}, "range_in_decades": 0.7, "H's_rate_over_D's": 1.2}}, "notes": ["Its rates, and H's over D's (in r²SCAN), count the other saddle given too, while the barrier and the prefactor beside them are those of r²SCAN's highest alone. A height over it is from single points at both saddles, as the search left them, with spin tested only at a narrow gap. Relaxed HSE06 takes HSE06's."]}, {"hop": "the proton moves to another O", "saddles_on_the_way": 1, "H_moves_Å": [3.52], "film's_change": {"furthest_move": "Ga by 1.14 Å", "move_over_0.5_Å": "2 Ga", "bonds_broken": "1 In–O, 2 Ga–O and 1 Zn–O", "bonds_made": "2 In–O, 2 Ga–O and 1 Zn–O"}, "saddle": {"its_unstable_mode_moves_most": "H", "hydrogen": [{"nearest_O_Å": 1.16, "next_O_Å": 1.29, "between_those_O_Å": 2.41, "nearest_O's_metals": "Ga at 1.94 Å (4 O), In at 2.29 Å (5 O), In at 2.32 Å (6 O)", "Bader_charge_e": 0.58}], "atoms_within_3.5_Å_of_the_moving_H_xyz": "H 0.00 0.00 0.00; O 0.48 -0.98 0.39; O -0.31 0.96 -0.81; In 0.98 -0.56 -1.84; Ga -1.09 -2.06 0.04; Ga -0.25 2.38 0.62; O -1.16 -1.48 -1.69; In 2.23 0.09 1.39; Zn -1.98 0.33 -1.78; O 1.23 1.85 1.59; O 2.68 0.59 -0.79; O -1.81 1.75 1.46; In -1.66 0.01 2.51; O -2.26 -1.54 1.33", "imaginary_wavenumber_cm⁻¹": 698}, "end": {"hydrogen_is": "a hydroxyl", "hydrogen": [{"nearest_O_Å": 0.979, "next_O_Å": 1.81, "between_those_O_Å": 2.76, "nearest_O's_metals": "Zn at 2.11 Å (6 O), Zn at 2.12 Å (5 O), In at 2.15 Å (6 O)", "Bader_charge_e": 0.59}]}, "end_over_the_start_eV": {"r²SCAN": 0.12, "HSE06": 0.16, "DD-PBE0": 0.16, "HISS": 0.25, "HSE06, relaxed": 0.19}, "barrier_eV": {"r²SCAN": 1.02, "HSE06": 1.07, "DD-PBE0": 1.09, "HISS": 1.26, "HSE06, relaxed": 1.09}, "barrier's_range_across_methods": {"eV": 0.24, "percent_of_their_mean": 22}, "zero-point_change_eV": -0.13, "rates": {"100 °C": {"prefactor_THz": 1400.0, "log10_of_the_rate_per_second": {"r²SCAN": 1.4, "HSE06": 0.8, "DD-PBE0": 0.5, "HISS": -1.9, "HSE06, relaxed": 0.4}, "range_in_decades": 3.3, "H's_rate_over_D's": 3.4}, "250 °C": {"prefactor_THz": 460.0, "log10_of_the_rate_per_second": {"r²SCAN": 4.8, "HSE06": 4.4, "DD-PBE0": 4.2, "HISS": 2.5, "HSE06, relaxed": 4.2}, "range_in_decades": 2.3, "H's_rate_over_D's": 2.5}, "400 °C": {"prefactor_THz": 250.0, "log10_of_the_rate_per_second": {"r²SCAN": 6.8, "HSE06": 6.4, "DD-PBE0": 6.3, "HISS": 4.9, "HSE06, relaxed": 6.2}, "range_in_decades": 1.8, "H's_rate_over_D's": 2.1}}}]}, {"charge": "−1", "start": {"hydrogen_is": "H on metal", "hydrogen": [{"nearest_O_Å": 2.49, "its_metals": "Zn at 1.68 Å (3 O), In at 1.92 Å (5 O)", "Bader_charge_e": -0.48}]}, "search": "41 relaxations at neighbouring places, 18 NEBs and 20 saddles", "ionising": "It can give electrons to the conduction band, as it becomes a hydroxyl. In r²SCAN the lowest such way found has its top 1.06 eV over the start. That is only an upper bound, and has no rate, since the band lies well over its true edge at this k-point. That way is lower than any hop that was found at this charge, so in r²SCAN it would probably ionise first.", "hops": [{"hop": "H moves among the metals", "saddles_on_the_way": 3, "H_moves_Å": [5.5], "film's_change": {"furthest_move": "Zn by 1.28 Å", "move_over_0.5_Å": "2 Zn, 3 O and 1 In", "bonds_broken": "4 In–O and 2 Zn–O", "bonds_made": "3 Zn–O"}, "saddle": {"its_unstable_mode_moves_most": "H", "hydrogen": [{"nearest_O_Å": 2.078, "its_metals": "Ga at 1.55 Å (3 O), In at 2.41 Å (6 O), In at 2.44 Å (4 O)", "Bader_charge_e": -0.4}], "atoms_within_3.5_Å_of_the_moving_H_xyz": "H 0.00 0.00 0.00; Ga 0.51 -1.27 0.74; O -2.04 -0.31 -0.27; O 0.47 1.80 -1.39; O 2.22 -0.50 0.66; In -1.24 0.63 -1.97; In 0.07 2.35 0.64; In 2.20 0.20 -1.33; O -0.10 -1.10 2.49; O 0.67 -0.70 -2.58; O -1.58 1.76 1.77; O 0.64 -3.04 0.37", "imaginary_wavenumber_cm⁻¹": 128}, "end": {"hydrogen_is": "H on metal", "hydrogen": [{"nearest_O_Å": 2.506, "its_metals": "In at 1.86 Å (4 O), In at 2.03 Å (4 O)", "Bader_charge_e": -0.43}]}, "end_over_the_start_eV": {"r²SCAN": 0.12, "HSE06": 0.13, "DD-PBE0": 0.14, "HISS": 0.32, "HSE06, relaxed": 0.14}, "barrier_eV": {"r²SCAN": 1.11, "HSE06": 0.98, "DD-PBE0": 0.98, "HISS": 0.99, "HSE06, relaxed": 0.97}, "barrier's_range_across_methods": {"eV": 0.14, "percent_of_their_mean": 14}, "zero-point_change_eV": 0.03, "rates": {"100 °C": {"prefactor_THz": 1.7, "log10_of_the_rate_per_second": {"r²SCAN": -2.7, "HSE06": -1.0, "DD-PBE0": -1.1, "HISS": -1.1, "HSE06, relaxed": -0.9}, "range_in_decades": 1.9, "H's_rate_over_D's": 1.0}, "250 °C": {"prefactor_THz": 2.2, "log10_of_the_rate_per_second": {"r²SCAN": 1.7, "HSE06": 2.9, "DD-PBE0": 2.9, "HISS": 2.8, "HSE06, relaxed": 3.0}, "range_in_decades": 1.3, "H's_rate_over_D's": 1.0}, "400 °C": {"prefactor_THz": 2.5, "log10_of_the_rate_per_second": {"r²SCAN": 4.1, "HSE06": 5.1, "DD-PBE0": 5.0, "HISS": 5.0, "HSE06, relaxed": 5.1}, "range_in_decades": 1.0, "H's_rate_over_D's": 1.0}}}]}], "note_on_the_runs": "A run of rough relaxations has up to four, with the time of all and the steps of the longest.", "run_times": ["rough r²SCAN relaxations of a search, in our DFT code, 21 runs (169 atoms): 123 to 693 s each on 8 vCPUs (AMD EPYC).", "rough r²SCAN bands, with their saddles and descents, in our DFT code, 72 runs (169 atoms): 111 to 2,660 s each on 8 vCPUs (AMD EPYC, Intel Xeon).", "a rough r²SCAN saddle and its descents, in our DFT code, 2 runs (169 atoms): 625 to 701 s each on 4 vCPUs (AMD EPYC 9755, Intel Xeon).", "r²SCAN saddle search and single point, in our DFT code, 6 runs (169 atoms): 281 to 555 s each on 8 vCPUs (AMD EPYC, AMD EPYC 9755).", "single points in HSE06, DD-PBE0, HISS, with the search for lower states, in our DFT code, 2 runs (169 atoms): 39 to 46 s each on one H100.", "HSE06 saddle search and single point, in our DFT code (169 atoms): 32 s on one H100.", "r²SCAN relaxation and single point, in our DFT code, 5 runs (169 atoms): 171 to 307 s each on 8 vCPUs (AMD EPYC, AMD EPYC 9755).", "HSE06 relaxation and single point, in our DFT code (169 atoms): 26 s on one H100.", "the whole cell's rough r²SCAN force constants, by finite differences, in our DFT code, 6 runs (169 atoms): 173 to 228 s each on one H200.", "the whole cell's rough r²SCAN force constants, by finite differences, in our DFT code, 3 runs (169 atoms): 196 to 244 s each on one H100.", "single points in HSE06, DD-PBE0, HISS, with the search for lower states, in our DFT code, 8 runs (169 atoms): 37 to 47 s each on one H200.", "HSE06 saddle search and single point, in our DFT code, 4 runs (169 atoms): 28 to 36 s each on one H200.", "HSE06 relaxation and single point, in our DFT code, 4 runs (169 atoms): 21 to 30 s each on one H200.", "single points in r²SCAN, HSE06, DD-PBE0, HISS, with the search for lower states, in our DFT code, 4 runs (169 atoms): 45 to 69 s each on one H100."]}